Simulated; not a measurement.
{"formula": "Cs2CeI4Cl2", "space_group": "C2/m", "property": "Bader charges", "method": {"name": "r²SCAN+rVV10, with Bader's analysis of the density", "program": "our DFT code", "known_error": "In our tests on over 100 crystals, our DFT code's and VASP's mean charges of an element differed by 0.01 e in the median, and by about 0.3 e at most, in perchlorates, where our DFT code's match a calculation with all the electrons."}, "notes": ["A Bader charge is not an oxidation state: in a salt it's usually smaller, and in an alloy it also counts how the atoms share the space.", "Our own script averages the atoms' charges, and gives any maximum of the density on a bond between two like atoms of a non-metal or metalloid to those atoms.", "The values leave out spin–orbit coupling.", "The remaining notes are on the crystal's structure and ground state.", "With spin–orbit coupling a gap in r²SCAN+rVV10 is usually too narrow, so it needn't be nearer the real one than the gap without."], "caution": "The crystal's structure or ground state is in some doubt; see the notes after the results.", "structure": {"cell": {"a": 13.465, "b": 8.322, "c": 6.696, "beta": 98.13}, "sites": [["Cs", "4i", 0.3408, 0, 0.7054], ["Ce", "2a", 0, 0, 0], ["I", "8j", 0.1031, 0.2571, 0.7839], ["Cl", "4i", 0.1507, 0, 0.288]], "relaxed_in": "r²SCAN+rVV10", "starting_structure": "a calculated one, made by putting other elements into a structure from the Materials Project or the Crystallography Open Database and relaxing it with the learned potential PET-OMat"}, "values": {"mean_charges_e": {"Cs": 0.85, "Ce": 1.98, "I": -0.58, "Cl": -0.67}, "mean_basin_volumes_Å3": {"Cs": 39.7, "Ce": 19.2, "I": 50.7, "Cl": 34.9}}, "ground_state": {"method": "r²SCAN+rVV10", "program": "our DFT code", "energy_above_hull_meV_per_atom": 37, "magnetic_order": "none"}, "notes_on_the_results": {"notes": ["The remaining notes are on the crystal's structure and ground state.", "At its size, the gap in r²SCAN+rVV10 is typically 20 to 40% too narrow, by our tests, and can be under half the real one."]}, "run_times": {"this_property": ["Our DFT code, r²SCAN+rVV10 single point with Bader charges (9 atoms, 120 k-points): 28 s on 16 vCPUs (AMD EPYC)."]}}